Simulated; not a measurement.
{"series": "Permittivity and gap: perovskite SrTiO₃ with n times 1 Ba for Sr, with its cations in a quasi-random order, as a (110) film at −2% biaxial strain", "what_changes": "the share", "about": "These values are gathered from the members' own records, and the series may have further members that aren't given here. A pair of members is compared in the methods that have both. The methods disagree on it if two put it in opposite orders, each by more than any stated margin, and it's otherwise too close to tell if one is within that margin. Signs are counted likewise. A percentage is null where the mean size is within the margin. Agreement between methods doesn't show that they're right.", "quantities": [{"quantity": "1000 over the static permittivity normal to the film", "methods_and_checks": [{"for": ["n = 0"], "about": "DFT in VASP at 0 K, in small ordered cells, from structures that the learned potential PET-MAD proposed. Each functional has its own relaxations. A ferroelectric cell's permittivity is that of one frozen domain. So a dopant or strain that makes it more polar can lower it here, and yet raise it at room temperature, by bringing the Curie point nearer. No such permittivity has a check against measurements. Of the checks against measurements that bear on such cells, r²SCAN+rVV10 passed 2 and missed 3, as the members' records say. Undoped SrTiO₃ is slightly ferroelectric here in r²SCAN+rVV10 and PBEsol, but not in the LDA, so a change that undoes this can raise its permittivity. The real crystal isn't polar even when cold, because of its ions' quantum motion, which is left out here."}, {"for": ["n = 1 in 4 formula units, Sr₃BaTi₄O₁₂", "n = 4 in 8 formula units, Sr₄Ba₄Ti₈O₂₄"], "about": "DFT in VASP at 0 K, in small ordered cells, from structures that the learned potential PET-MAD proposed. Each functional has its own relaxations. A ferroelectric cell's permittivity is that of one frozen domain. So a dopant or strain that makes it more polar can lower it here, and yet raise it at room temperature, by bringing the Curie point nearer. No such permittivity has a check against measurements. Of the checks against measurements that bear on such cells, r²SCAN+rVV10 passed 2 and missed 4, as the members' records say. It missed the check of changes with doping and alloying. A doped cell is one arrangement in one shape of cell, either of which can decide the sign of a change. Undoped SrTiO₃ is slightly ferroelectric here in r²SCAN+rVV10 and PBEsol, but not in the LDA, so a change that undoes this can raise its permittivity. The real crystal isn't polar even when cold, because of its ions' quantum motion, which is left out here."}], "members": [{"member": "n = 0", "note": "By formal charges, its ions' shifts give a polarisation in µC/cm² of 3.2 in r²SCAN+rVV10, 7 in PBEsol and 0 in the LDA. Its own record lists a doubt.", "r²SCAN+rVV10": 0.9, "PBEsol": 3.0, "LDA": 2.4}, {"member": "n = 1 in 4 formula units, Sr₃BaTi₄O₁₂", "note": "By formal charges, its ions' shifts give a polarisation in µC/cm² of 14.1 in r²SCAN+rVV10, 14.7 in PBEsol and 6.2 in the LDA. Its own record lists a doubt.", "r²SCAN+rVV10": 8.9, "PBEsol": 8.7, "LDA": 2.4}, {"member": "n = 4 in 8 formula units, Sr₄Ba₄Ti₈O₂₄", "note": "As the cell repeats, its added Ba atoms form an endless network of sites under 4 Å apart. By formal charges, its ions' shifts give a polarisation in µC/cm² of 16.5 in r²SCAN+rVV10, 18 in PBEsol and 12.8 in the LDA. Its own record lists a doubt.", "r²SCAN+rVV10": 13.7, "PBEsol": 14.3, "LDA": 7.3}], "agreement": {"margin": 0.3, "all methods": {"on_each_member's_sign": {"agree": 3, "disagree": 0}, "on_each_pair's_order": {"agree": 2, "disagree": 0, "too_close_to_tell": 1}}, "PBEsol against r²SCAN+rVV10": {"on_each_member's_sign": {"agree": 3, "disagree": 0}, "on_each_pair's_order": {"agree": 3, "disagree": 0}, "mean_difference": 0.833, "mean_absolute_difference_as_percent_of_the_mean_size": 12.3, "mean_absolute_difference_in_changes_between_members_as_percent_of_their_mean_size": 18.0}, "LDA against r²SCAN+rVV10": {"on_each_member's_sign": {"agree": 3, "disagree": 0}, "on_each_pair's_order": {"agree": 2, "disagree": 0, "too_close_to_tell": 1}, "mean_difference": -3.8, "mean_absolute_difference_as_percent_of_the_mean_size": 61.3, "mean_absolute_difference_in_changes_between_members_as_percent_of_their_mean_size": 62.5}}}, {"quantity": "1000 over the mean static permittivity", "methods_and_checks": [{"for": ["n = 0"], "about": "DFT in VASP at 0 K, in small ordered cells, from structures that the learned potential PET-MAD proposed. Each functional has its own relaxations. A ferroelectric cell's permittivity is that of one frozen domain. So a dopant or strain that makes it more polar can lower it here, and yet raise it at room temperature, by bringing the Curie point nearer. No such permittivity has a check against measurements. Of the checks against measurements that bear on such cells, r²SCAN+rVV10 passed 2 and missed 3, as the members' records say. Undoped SrTiO₃ is slightly ferroelectric here in r²SCAN+rVV10 and PBEsol, but not in the LDA, so a change that undoes this can raise its permittivity. The real crystal isn't polar even when cold, because of its ions' quantum motion, which is left out here."}, {"for": ["n = 1 in 4 formula units, Sr₃BaTi₄O₁₂", "n = 4 in 8 formula units, Sr₄Ba₄Ti₈O₂₄"], "about": "DFT in VASP at 0 K, in small ordered cells, from structures that the learned potential PET-MAD proposed. Each functional has its own relaxations. A ferroelectric cell's permittivity is that of one frozen domain. So a dopant or strain that makes it more polar can lower it here, and yet raise it at room temperature, by bringing the Curie point nearer. No such permittivity has a check against measurements. Of the checks against measurements that bear on such cells, r²SCAN+rVV10 passed 2 and missed 4, as the members' records say. It missed the check of changes with doping and alloying. A doped cell is one arrangement in one shape of cell, either of which can decide the sign of a change. Undoped SrTiO₃ is slightly ferroelectric here in r²SCAN+rVV10 and PBEsol, but not in the LDA, so a change that undoes this can raise its permittivity. The real crystal isn't polar even when cold, because of its ions' quantum motion, which is left out here."}], "members": [{"member": "n = 0", "note": "By formal charges, its ions' shifts give a polarisation in µC/cm² of 3.2 in r²SCAN+rVV10, 7 in PBEsol and 0 in the LDA. Its own record lists a doubt.", "r²SCAN+rVV10": 1.7, "PBEsol": 3.0, "LDA": 3.2}, {"member": "n = 1 in 4 formula units, Sr₃BaTi₄O₁₂", "note": "By formal charges, its ions' shifts give a polarisation in µC/cm² of 14.1 in r²SCAN+rVV10, 14.7 in PBEsol and 6.2 in the LDA. Its own record lists a doubt.", "r²SCAN+rVV10": 9.0, "PBEsol": 7.9, "LDA": 3.0}, {"member": "n = 4 in 8 formula units, Sr₄Ba₄Ti₈O₂₄", "note": "As the cell repeats, its added Ba atoms form an endless network of sites under 4 Å apart. By formal charges, its ions' shifts give a polarisation in µC/cm² of 16.5 in r²SCAN+rVV10, 18 in PBEsol and 12.8 in the LDA. Its own record lists a doubt.", "r²SCAN+rVV10": 10.5, "PBEsol": 10.4, "LDA": 8.1}], "agreement": {"margin": 0.3, "all methods": {"on_each_member's_sign": {"agree": 3, "disagree": 0}, "on_each_pair's_order": {"agree": 2, "disagree": 0, "too_close_to_tell": 1}}, "PBEsol against r²SCAN+rVV10": {"on_each_member's_sign": {"agree": 3, "disagree": 0}, "on_each_pair's_order": {"agree": 3, "disagree": 0}, "mean_difference": 0.0333, "mean_absolute_difference_as_percent_of_the_mean_size": 11.8, "mean_absolute_difference_in_changes_between_members_as_percent_of_their_mean_size": 27.3}, "LDA against r²SCAN+rVV10": {"on_each_member's_sign": {"agree": 3, "disagree": 0}, "on_each_pair's_order": {"agree": 2, "disagree": 0, "too_close_to_tell": 1}, "mean_difference": -2.3, "mean_absolute_difference_as_percent_of_the_mean_size": 46.7, "mean_absolute_difference_in_changes_between_members_as_percent_of_their_mean_size": 85.2}}}, {"quantity": "the permittivity between fields of ±1 MV/cm normal to the film", "methods_and_checks": [{"for": ["n = 0"], "about": "DFT in VASP at 0 K, in small ordered cells, from structures that the learned potential PET-MAD proposed. Each functional has its own relaxations. Of the checks against measurements that bear on such cells, r²SCAN+rVV10 passed none and missed 1, as the members' records say."}, {"for": ["n = 1 in 4 formula units, Sr₃BaTi₄O₁₂", "n = 4 in 8 formula units, Sr₄Ba₄Ti₈O₂₄"], "about": "DFT in VASP at 0 K, in small ordered cells, from structures that the learned potential PET-MAD proposed. Each functional has its own relaxations. Of the checks against measurements that bear on such cells, r²SCAN+rVV10 passed none and missed 1, as the members' records say. A doped cell is one arrangement in one shape of cell, either of which can decide the sign of a change."}], "members": [{"member": "n = 0", "note": "The field switches it in r²SCAN+rVV10 and PBEsol. Its own record lists a doubt.", "r²SCAN+rVV10": 248.0, "PBEsol": 267.0, "LDA": 200.0}, {"member": "n = 1 in 4 formula units, Sr₃BaTi₄O₁₂", "note": "The field switches it in every functional. Its own record lists a doubt.", "r²SCAN+rVV10": 331.0, "PBEsol": 361.0, "LDA": 271.0}, {"member": "n = 4 in 8 formula units, Sr₄Ba₄Ti₈O₂₄", "note": "As the cell repeats, its added Ba atoms form an endless network of sites under 4 Å apart. The field switches it in every functional. Its own record lists a doubt.", "r²SCAN+rVV10": 355.0, "PBEsol": 373.0, "LDA": 320.0}], "agreement": {"margin": 9.6, "all methods": {"on_each_member's_sign": {"agree": 3, "disagree": 0}, "on_each_pair's_order": {"agree": 3, "disagree": 0}}, "PBEsol against r²SCAN+rVV10": {"on_each_member's_sign": {"agree": 3, "disagree": 0}, "on_each_pair's_order": {"agree": 3, "disagree": 0}, "mean_difference": 22.3, "mean_absolute_difference_as_percent_of_the_mean_size": 7.2, "mean_absolute_difference_in_changes_between_members_as_percent_of_their_mean_size": 11.2}, "LDA against r²SCAN+rVV10": {"on_each_member's_sign": {"agree": 3, "disagree": 0}, "on_each_pair's_order": {"agree": 3, "disagree": 0}, "mean_difference": -47.7, "mean_absolute_difference_as_percent_of_the_mean_size": 15.3, "mean_absolute_difference_in_changes_between_members_as_percent_of_their_mean_size": 23.4}}}, {"quantity": "the gap, in eV", "methods_and_checks": [{"for": ["n = 0"], "about": "DFT in VASP at 0 K, in small ordered cells, from structures that the learned potential PET-MAD proposed. Each functional has its own relaxations, but for the hybrids and any G₀W₀, which are on the r²SCAN+rVV10 structures. Of the checks against measurements that bear on such cells, HSE06 passed 1 and missed none, as the members' records say."}, {"for": ["n = 1 in 4 formula units, Sr₃BaTi₄O₁₂", "n = 4 in 8 formula units, Sr₄Ba₄Ti₈O₂₄"], "about": "DFT in VASP at 0 K, in small ordered cells, from structures that the learned potential PET-MAD proposed. Each functional has its own relaxations, but for the hybrids and any G₀W₀, which are on the r²SCAN+rVV10 structures. Of the checks against measurements that bear on such cells, HSE06 passed 1 and missed none, as the members' records say. A doped cell is one arrangement in one shape of cell, either of which can decide the sign of a change."}], "members": [{"member": "n = 0", "note": "Its own record lists a doubt.", "r²SCAN+rVV10": 2.39, "PBEsol": 2.05, "LDA": 2.03, "HSE06": 3.5, "dielectric-dependent hybrid": 3.41}, {"member": "n = 1 in 4 formula units, Sr₃BaTi₄O₁₂", "note": "Its own record lists a doubt.", "r²SCAN+rVV10": 2.31, "PBEsol": 2.0, "LDA": 1.94, "HSE06": 3.42, "dielectric-dependent hybrid": 3.36}, {"member": "n = 4 in 8 formula units, Sr₄Ba₄Ti₈O₂₄", "note": "As the cell repeats, its added Ba atoms form an endless network of sites under 4 Å apart. Its own record lists a doubt.", "r²SCAN+rVV10": 2.35, "PBEsol": 1.95, "LDA": 1.85, "HSE06": 3.45, "dielectric-dependent hybrid": 3.39}], "agreement": {"margin": 0.02, "all methods": {"on_each_member's_sign": {"agree": 3, "disagree": 0}, "on_each_pair's_order": {"agree": 1, "disagree": 1, "too_close_to_tell": 1}}, "PBEsol against r²SCAN+rVV10": {"on_each_member's_sign": {"agree": 3, "disagree": 0}, "on_each_pair's_order": {"agree": 2, "disagree": 1}, "mean_difference": -0.35, "mean_absolute_difference_as_percent_of_the_mean_size": 14.9, "mean_absolute_difference_in_changes_between_members_as_percent_of_their_mean_size": 112.5}, "LDA against r²SCAN+rVV10": {"on_each_member's_sign": {"agree": 3, "disagree": 0}, "on_each_pair's_order": {"agree": 2, "disagree": 1}, "mean_difference": -0.41, "mean_absolute_difference_as_percent_of_the_mean_size": 17.4, "mean_absolute_difference_in_changes_between_members_as_percent_of_their_mean_size": 175.0}, "HSE06 against r²SCAN+rVV10": {"on_each_member's_sign": {"agree": 3, "disagree": 0}, "on_each_pair's_order": {"agree": 3, "disagree": 0}, "mean_difference": 1.11, "mean_absolute_difference_as_percent_of_the_mean_size": 47.1, "mean_absolute_difference_in_changes_between_members_as_percent_of_their_mean_size": 12.5}, "dielectric-dependent hybrid against r²SCAN+rVV10": {"on_each_member's_sign": {"agree": 3, "disagree": 0}, "on_each_pair's_order": {"agree": 2, "disagree": 0, "too_close_to_tell": 1}, "mean_difference": 1.04, "mean_absolute_difference_as_percent_of_the_mean_size": 44.1, "mean_absolute_difference_in_changes_between_members_as_percent_of_their_mean_size": 37.5}}}]}